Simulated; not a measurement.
{"formula": "La2Ni3ZnGa4", "space_group": "P-4m2", "property": "electric field gradients and quadrupole couplings", "method": {"name": "r²SCAN", "program": "our DFT code", "known_error": "In our tests on 74 crystals, 83 quadrupole couplings of various elements lay typically 10% from the measured ones, and within 25% four times in five, though small ones can be far off."}, "notes": ["The gradients are for atoms at rest. Vzz is the tensor's principal value of largest size. A coupling is the size of eQVzz/h, for the isotope's tabulated quadrupole moment Q (Stone, IAEA, INDC(NDS)-0833, 2021). A site's number counts its element's sites in the structure's order."], "caution": "Some of these results are doubtful; see the notes after them.", "values": {"sites": {"La": {"Vzz_1e21_V_per_m2": 6.32, "asymmetry": 0.03, "isotope": "139La", "quadrupole_coupling_size_MHz": 31.5, "highest_NQR_line_MHz": 6.74}, "Ni1": {"Vzz_1e21_V_per_m2": 0.6, "asymmetry": 0.0, "isotope": "61Ni", "quadrupole_coupling_size_MHz": 2.33, "highest_NQR_line_MHz": 1.17}, "Ni2": {"Vzz_1e21_V_per_m2": -1.31, "asymmetry": 0.65, "isotope": "61Ni", "quadrupole_coupling_size_MHz": 5.13, "highest_NQR_line_MHz": 2.74}, "Zn": {"Vzz_1e21_V_per_m2": -0.76, "asymmetry": 0.0, "isotope": "67Zn", "quadrupole_coupling_size_MHz": 2.23, "highest_NQR_line_MHz": 0.67}, "Ga1": {"Vzz_1e21_V_per_m2": -2.59, "asymmetry": 0.0, "Vzz_axis": "along c", "isotope": "69Ga", "quadrupole_coupling_size_MHz": 10.7, "highest_NQR_line_MHz": 5.35}, "Ga2": {"Vzz_1e21_V_per_m2": -2.02, "asymmetry": 0.0, "Vzz_axis": "along c", "isotope": "69Ga", "quadrupole_coupling_size_MHz": 8.37, "highest_NQR_line_MHz": 4.18}, "Ga3": {"Vzz_1e21_V_per_m2": -0.59, "asymmetry": 0.72, "Vzz_axis": "along c (towards a neighbouring Ni)", "isotope": "69Ga", "quadrupole_coupling_size_MHz": 2.45, "highest_NQR_line_MHz": 1.32}}}, "structure": {"cell": {"a": 4.232, "c": 9.983}, "sites": [["La", "2g", 0, 0.5, 0.2531], ["Ni", "1a", 0, 0, 0], ["Ni", "2g", 0, 0.5, 0.6239], ["Zn", "1b", 0.5, 0.5, 0], ["Ga", "1c", 0.5, 0.5, 0.5], ["Ga", "1d", 0, 0, 0.5], ["Ga", "2g", 0, 0.5, 0.8664]], "relaxed_in": "r²SCAN", "starting_structure": "a calculated one from the Alexandria database"}, "ground_state": {"method": "r²SCAN", "program": "our DFT code", "energy_above_hull_meV_per_atom": 35, "magnetic_order": "none"}, "notes_on_the_results": {"notes": ["By Löwdin's projections, Ga1's p orbital along the axis of Vzz holds 0.84 electrons, and the two across it 0.75 each on average; Ga2's p orbital along the axis of Vzz holds 0.82 electrons, and the two across it 0.75 each on average; Ga3's p orbital along the axis of Vzz holds 0.89 electrons, and the two across it 0.91 each on average. These counts move charge from anions to cations, so they compare only between sites with like neighbours, and to about 0.03 electron. In our tests an imbalance of under 0.2 electron followed the gradient poorly.", "The gradient at Ni1 and Ni2 is less sure than the known error says. In our repeats of gradients over 0.3 × 10²¹ V/m² that passed our other checks, our DFT code's and VASP's sizes differed by over a quarter at 17 of 48 sites of Ni and 12 of 44 of Ir, against 4% of all others.", "At La, Ni1, Ni2 and Zn, a coarser mesh of k-points may change the gradient by up to a quarter, or by 0.04 × 10²¹ V/m² where it is small."]}, "run_times": {"this_property": ["Our DFT code, r²SCAN single point with electric field gradients (10 atoms, 2,250 k-points): 51 s on 16 vCPUs (Intel Xeon).", "Our DFT code, r²SCAN single point with electric field gradients (10 atoms, 1,024 k-points): 65 s on 4 vCPUs (AMD EPYC).", "Our DFT code, r²SCAN single point (10 atoms, 486 k-points): 62 s on 4 vCPUs (AMD EPYC).", "Together these used 22 vCPU-minutes."]}}